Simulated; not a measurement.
{"formula": "C5H8F4N2O", "space_group": "C2/c", "property": "refractive index and optical absorption", "method": {"name": "r²SCAN+rVV10 by independent particles, moved to HSE06's gap, without excitons, local fields, phonons or spin–orbit coupling", "program": "dft", "known_error": "In our tests on three crystals of molecules or rare-gas atoms the refractive index was 6 to 9% too high, partly because their relaxed cells are denser than the measured ones."}, "notes": ["The onsets rest on HSE06's gap, which is too narrow in such crystals, and leave out excitons, which lower a real edge and so take back much of that error, or reverse it. In our two tests, that gap lay 0.3 and 0.4 eV above the measured edge of absorption.", "Coordinates of k are in the reciprocal axes of the conventional cell.", "The remaining notes are on the crystal's structure and ground state.", "In a crystal of molecules, the gap in r²SCAN+rVV10 was typically 35 to 45% narrower than by G₀W₀ in our tests."], "caution": "Some of these results are doubtful; see the notes after them.", "structure": {"cell": {"a": 9.994, "b": 10.467, "c": 6.734, "beta": 106.48}, "sites": [["C", "4e", 0, 0.1902, 0.25], ["C", "8f", 0.0094, 0.2697, 0.0651], ["C", "8f", 0.1075, 0.081, 0.3132], ["H", "8f", 0.0332, 0.2095, 0.9469], ["H", "8f", 0.0876, 0.3219, 0.5025], ["H", "8f", 0.1607, 0.0755, 0.4787], ["H", "8f", 0.1832, 0.0752, 0.2241], ["O", "4e", 0, 0.9843, 0.25], ["N", "8f", 0.1136, 0.3709, 0.1316], ["F", "8f", 0.1197, 0.4283, 0.945], ["F", "8f", 0.2442, 0.3049, 0.1934]], "relaxed_in": "r²SCAN+rVV10", "starting_structure": "a measured one from the Crystallography Open Database"}, "values": {"refractive_index_at_long_wavelengths": 1.56, "electronic_permittivity": 2.45, "refractive_index_at_589_nm": 1.58, "refractive_index_at_589_nm_by_polarisation": {"at 13° from c": 1.55, "along b": 1.57, "at 30° from a": 1.6}, "birefringence_at_long_wavelengths": 0.05, "birefringence_at_589_nm": 0.052, "abbe_number": 76, "onset_of_direct_absorption_at_1_per_μm_eV": 6.54, "onset_above_band_gap_eV": 0.14, "onset_of_direct_absorption_at_10_per_μm_eV": 7.88, "direct_absorption_at_589_nm_per_μm": 0, "efficiency_of_an_ideal_solar_cell_0.5_μm_thick_by_direct_absorption_percent": 0.0}, "ground_state": {"method": "r²SCAN+rVV10", "program": "dft", "energy_above_hull_meV_per_atom": 716, "magnetic_order": "none"}, "notes_on_the_results": {"notes": ["Every transition is moved up by 1.56 eV, which makes the least direct gap 6.42 eV, as in HSE06. That is also its band gap, to within 0.02 eV.", "The transition across r²SCAN+rVV10's least direct gap, at a point near k = (0.73, 0, 0.2), is forbidden or nearly so: its Kane energy 2|p|²/m is under 0.01 eV. No transition at that point up to 3.0 eV higher has a mean Kane energy of 1 eV.", "Some polarisation reaches 1 per μm at 6.49 eV, but from 6.74 to 6.92 eV none does, and only at 7.17 eV do they all. The first polarisation lies at 34° from c and the last along b, 90° apart. In between, the strongest absorption falls back to 0.41 per μm, at 6.83 eV.", "Up to 13 eV, the mean ε₂, smoothed by 0.1 eV, has peaks of 0.28 at 7.4 eV, 0.98 at 8.2 eV, 1.5 at 9.1 eV and 2.5 at 11.0 eV.", "A weaker band lies below the main absorption, and the onset at 1 per μm may be either's.", "The remaining notes are on the crystal's structure and ground state.", "Its volume ends 7% smaller than in the measured structure from which it began. The calculation leaves out thermal and zero-point expansion."]}, "run_times": {"this_property": ["HSE06 single point with band energies (40 atoms, 18 k-points, bands at 6 k-points): 22 s on 16 vCPUs (AMD EPYC).", "r²SCAN+rVV10 single point with independent-particle optics (40 atoms, 48 k-points, 24-point k-mesh for the optics, 161 bands, k·p interpolation between the k-points): 19 s on 16 vCPUs (AMD EPYC).", "r²SCAN+rVV10 single point with independent-particle optics (40 atoms, 48 k-points, 1 k-point for the optics, 62 empty bands): 18 s on 16 vCPUs (AMD EPYC).", "Together these used 16 vCPU-minutes."]}}